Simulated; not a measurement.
{"formula": "Sr2CuZn3", "space_group": "Fmmm", "property": "electric field gradients and quadrupole couplings", "method": {"name": "r²SCAN", "program": "dft", "known_error": "In our tests on 74 crystals, 83 quadrupole couplings of various elements lay typically 10% from the measured ones, and within 25% four times in five, though small ones can be far off."}, "notes": ["The gradients are for atoms at rest. Vzz is the tensor's principal value of largest size. A coupling is the size of eQVzz/h, for the isotope's tabulated quadrupole moment Q (Stone, IAEA, INDC(NDS)-0833, 2021). A site's number counts its element's sites in the structure's order."], "caution": "Some of these results are doubtful; see the notes after them.", "structure": {"cell": {"a": 8.771, "b": 8.799, "c": 15.239}, "sites": [["Sr", "8f", 0.25, 0.25, 0.25], ["Sr", "8g", 0.2471, 0, 0], ["Cu", "8i", 0, 0, 0.1668], ["Zn", "8i", 0, 0, 0.3305], ["Zn", "16m", 0, 0.2459, 0.0849]], "relaxed_in": "r²SCAN", "starting_structure": "a calculated one from the Alexandria database"}, "values": {"sites": {"Sr1": {"Vzz_1e21_V_per_m2": -3.53, "asymmetry": 0.24, "isotope": "87Sr", "quadrupole_coupling_size_MHz": 26.0, "highest_NQR_line_MHz": 4.32}, "Sr2": {"Vzz_1e21_V_per_m2": -2.61, "asymmetry": 0.19, "isotope": "87Sr", "quadrupole_coupling_size_MHz": 19.2, "highest_NQR_line_MHz": 3.2}, "Cu": {"Vzz_1e21_V_per_m2": 4.04, "asymmetry": 0.07, "Vzz_axis": "along a", "isotope": "63Cu", "quadrupole_coupling_size_MHz": 21.5, "highest_NQR_line_MHz": 10.8}, "Zn1": {"Vzz_1e21_V_per_m2": 6.25, "asymmetry": 0.15, "isotope": "67Zn", "quadrupole_coupling_size_MHz": 18.4, "highest_NQR_line_MHz": 5.51}, "Zn2": {"Vzz_1e21_V_per_m2": 5.79, "asymmetry": 0.1, "isotope": "67Zn", "quadrupole_coupling_size_MHz": 17.1, "highest_NQR_line_MHz": 5.12}}}, "ground_state": {"method": "r²SCAN", "program": "dft", "energy_above_hull_meV_per_atom": 22, "magnetic_order": "none"}, "notes_on_the_results": {"notes": ["At Cu, a coarser mesh of k-points changes the gradient by 6%.", "By Löwdin's projections, Cu's d orbitals hold 9.81 electrons, and dxy + dx²−y² − (dxz + dyz)/2 − dz² is −0.01, with z along the axis of Vzz. These counts move charge from anions to cations, so they compare only between sites with like neighbours, and to about 0.03 electron. A positive imbalance makes Vzz more positive, but uneven p orbitals, which aren't counted, often outweigh it.", "At Sr1, Sr2, Zn1 and Zn2, a coarser mesh of k-points may change the gradient by up to a quarter, or by 0.04 × 10²¹ V/m² where it is small."]}, "run_times": {"this_property": ["r²SCAN single point with electric field gradients (12 atoms, 600 k-points): 23 s on 16 vCPUs (AMD EPYC).", "r²SCAN single point with electric field gradients (12 atoms, 288 k-points): 81 s on 4 vCPUs (Intel Xeon).", "r²SCAN single point (12 atoms, 288 k-points): 55 s on 4 vCPUs (AMD EPYC).", "Together these used 15 vCPU-minutes."]}}